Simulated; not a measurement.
{"material": "perovskite SrHfO₃, as a (111) film at 0% biaxial strain", "wanted": "its permittivity, soft modes and gap, as a capacitor's dielectric", "series": ["perovskite SrMO₃, as a (111) film at 0% biaxial strain: M changes", "perovskite SrHfO₃, as a (hkl) film at 0% biaxial strain: the film's plane changes", "perovskite SrHfO₃, as a (111) film under biaxial strain: the strain changes", "perovskite AHfO₃, as a (111) film at 0% biaxial strain: A changes"], "method": "Plane-wave PAW DFT in VASP 6.6.1 (a patched build, r10), at 0 K and without spin, in a neutral periodic cell, Sr₄Hf₄O₁₂. It has a cutoff of 600 eV, mostly the GW potentials, a correction for Pulay stress, and 16 k-points, moved a quarter of a step off Γ. The learned potential PET-MAD searched for distortions from 33 shaken starts, and PBEsol relaxed its lowest 2 minima and went on from the lowest. Each functional relaxed the atoms and the lattice itself, and went on downhill wherever a vibration at Γ was unstable, alone or with a strain, whose stiffness was taken from the learned potential. So only distortions with this cell's period were tried. The film is a bulk cell with no surfaces, which can stretch and shear out of its plane. Its strain is counted from the stress-free cell's lattice in the same functional, made cubic at its own volume, and is positive in tension. Force constants are by central differences: along all 57 directions in PBEsol, and along the soft and polar ones (10 in r²SCAN+rVV10 and 12 in the LDA) in the others, with PBEsol's between the rest. Optical permittivities and Born charges are by perturbation theory, which VASP doesn't have for meta-GGAs. So each permittivity that is labelled r²SCAN+rVV10 has that functional's structure and forces, but PBEsol's optical part and Born charges on that structure. For fields of 1 MV/cm, the atoms are relaxed at fixed strain under the field's forces on their zero-field Born charges, with the symmetry that the field leaves. Gaps are on a finer mesh through Γ. A hybrid's is for the r²SCAN+rVV10 structure, as PBEsol's gap there plus the hybrid's change from it on a coarse mesh. The dielectric-dependent hybrid is PBE0 with its share of exact exchange set to 1 over PBEsol's mean optical permittivity there.", "definitions": "Permittivities are relative and at fixed strain, for one domain with classical ions at 0 K, and have no part from moving walls, hopping defects or carriers. a, b and c are the conventional axes of the ideal perovskite structure, as this cell deforms them. Where it shears them, values along a, b and c are along the three perpendicular directions that lie nearest to them. A mean is a third of the trace. A numerical range is for every force constant being 0.1 eV/Å² stiffer or softer, and a permittivity is given as over a value where a direction that carries a dipole is too flat to resolve. The permittivity between two fields is the change in electric displacement over the change in field, each applied to the relaxed cell. An axis's soft mode is the lowest transverse vibration that gives at least a tenth of the ions' permittivity along it, or else the one that gives most. Where several give about a tenth, a slight change in the forces can change which that is. Even with no strain, a film's plane can split equal vibrations, and so their share. Vibrations within 5 per cm of each other count as one. A negative frequency is an imaginary one. A polar distortion is one that allows a polarisation which the ions on their ideal sites wouldn't, and may be only a dopant's off-centring. Shifts are from the nearest ideal sites, less the anions' mean shift. Their polarisation has no part from the electrons, and includes that of the atoms that move around a dopant or vacancy, which isn't ferroelectricity. Space groups hold within 0.012 Å, and coordinations are Hoppe's effective ones. A cell's framework is the bonds of the cations on Hf's sites, up to 1.3 times each one's mean length. The cell counts as its phase while it keeps most of the ideal framework's bonds, gains few others, and keeps roughly its shape, so it may be tilted, distorted, or rebuilt around a dopant.", "known_errors": ["Against measurements, where the first method is judged by marks that were set beforehand. In these checks alone, a cell with any polar distortion counts as having a 1/ε of 0, since none of the measured crystals is ferroelectric.", "1/ε of zirconates, hafnates, scandates and like perovskites at room temperature, in r²SCAN+rVV10, PBEsol and the LDA: 22 values are off by a mean 10%, 13% and 11%, or with signs −2.5%, −8% and −2.3% (mark 20%). That passes.", "1/ε between undoped oxides or their axes, in r²SCAN+rVV10, PBEsol and the LDA: 20 changes are off by 23%, 24% and 26% of their mean size (mark 50%); the sign is right in 20, 20 and 20 of 20 (mark 80%). That passes. Scored again afterwards, with each polar cell's own permittivity: 20 changes are off by 24%, 26% and 26% of their mean size; the sign is right in 20, 19 and 20 of 20.", "Anatase's soft mode under strain, with no measurement on strained rutile, in r²SCAN+rVV10, PBEsol and the LDA: 3 changes are off by 113%, 121% and 62% of their mean size (mark 50%); the sign is right in 3, 3 and 3 of 3 (mark 100%). That misses.", "The permittivity in a field has no check against measurements for such oxides.", "Undoped oxides' soft modes at room temperature, in r²SCAN+rVV10, PBEsol and the LDA: 11 values are off by a mean 17%, 27% and 15%, or with signs −14%, −27% and −9% (mark 15%). That misses.", "Lattice constants from rutile to RuO₂, IrO₂ and SnO₂, in r²SCAN+rVV10, PBEsol and the LDA: 6 changes are off by 10%, 17% and 16% of their mean size (mark 20%); the sign is right in 6, 6 and 6 of 6 (mark 100%). That passes.", "Undoped oxides' lattice constants at room temperature, in r²SCAN+rVV10, PBEsol and the LDA: 12 values are off by a mean 0.2%, 0.3% and 1.2%, or with signs −0.2%, −0.3% and −1.2% (mark 0.5%). That passes.", "Undoped oxides' optical permittivity, which for the first method is PBEsol's on its structure, in r²SCAN+rVV10, PBEsol and the LDA: 7 values are off by a mean 15%, 16% and 15%, or with signs 15%, 16% and 15% (mark 10%). That misses.", "Undoped oxides' gaps, mostly optical ones, in HSE06, the dielectric-dependent hybrid, r²SCAN+rVV10, PBEsol and the LDA: 18 values are off by a mean 8%, 6%, 29%, 42% and 40%, or with signs −2.6%, 3.0%, −29%, −42% and −40% (mark 10%); 11 changes are off by 38%, 20%, 38%, 48% and 43% of their mean size (mark 50%); the sign is right in 10, 11, 10, 9 and 10 of 11 (mark 80%). That passes.", "A ferroelectric cell's permittivity is that of one frozen domain. So a dopant or strain that makes it more polar can lower it here, and yet raise it at room temperature, by bringing the Curie point nearer. No such permittivity has a check against measurements.", "A finer k-mesh moved a soft mode's force constant by up to 0.1 eV/Å² in rutile, anatase and SrTiO₃, which is about 3% of a permittivity of 100, and 30% of one of 1,000. Equivalent axes can differ by as much. Four cases were repeated whole on finer meshes, which moved their gaps by under 1%.", "In the first 63 repeats in Quantum ESPRESSO, with other potentials, PBEsol's 1/ε differed by a median 3%. Soft crystals differed more: KTaO₃'s permittivity was about 330 here and 2,500 there, and BaO's 109 and 75.", "The learned potential slightly favours polar forms. Of the first 135 cells that were searched again from another seed, two ended lower, by 1 and 4 meV per formula unit. "], "static_permittivity_normal_to_the_film": {"r²SCAN+rVV10": 29.0, "PBEsol": 31.5, "LDA": 29.1}, "static_permittivity_along_a_b_c": {"r²SCAN+rVV10": [27.4, 27.4, 28.2], "PBEsol": [29.8, 29.8, 31.3], "LDA": [27.6, 27.6, 29.4]}, "mean_static_permittivity": {"r²SCAN+rVV10": 27.7, "PBEsol": 30.3, "LDA": 28.2}, "principal_static_permittivities": {"r²SCAN+rVV10": [25.5, 28.2, 29.4], "PBEsol": [28.0, 31.3, 31.6], "LDA": [26.2, 28.9, 29.4]}, "optical_permittivity_along_a_b_c": {"PBEsol on the r²SCAN+rVV10 structure": [4.44, 4.44, 4.42], "PBEsol": [4.45, 4.45, 4.42], "LDA": [4.47, 4.47, 4.44]}, "normal to the film": {"static_permittivity's_numerical_range": {"r²SCAN+rVV10": [28.3, 29.7], "PBEsol": [30.7, 32.3], "LDA": [28.4, 29.8]}, "permittivity_between_fields_of_±1_MV_per_cm": {"r²SCAN+rVV10": 29.1, "PBEsol": 31.4, "LDA": 29.2}, "polarisation_gained_in_each_field_uC_per_cm2": {"r²SCAN+rVV10": [2.49, 2.49], "PBEsol": [2.7, 2.7], "LDA": [2.5, 2.5]}, "energy_stored_in_each_field_J_per_cm3": {"r²SCAN+rVV10": [1.25, 1.25], "PBEsol": [1.35, 1.35], "LDA": [1.25, 1.25]}}, "soft_mode_along_a_b_c_per_cm": {"r²SCAN+rVV10": [135, 135, 131], "PBEsol": [131, 131, 123], "LDA": [140, 140, 128]}, "its_share_of_the_ions'_permittivity": {"PBEsol": [0.12, 0.12, 0.26]}, "the_cell's_lowest_and_highest_optical_vibration_per_cm": {"PBEsol": [84, 808]}, "gap_eV": {"r²SCAN+rVV10": 4.77, "PBEsol": 4.17, "LDA": 4.13, "HSE06": 5.86, "dielectric-dependent hybrid": 6.38}, "dielectric-dependent_hybrid's_share_of_exact_exchange": 0.225, "space_group": {"r²SCAN+rVV10": "Pnma", "PBEsol": "Pnma", "LDA": "Pnma"}, "a_b_c_A": {"r²SCAN+rVV10": [4.08, 4.08, 4.07], "PBEsol": [4.078, 4.078, 4.063], "LDA": [4.044, 4.044, 4.028]}, "angles_deg": {"r²SCAN+rVV10": [90.0, 90.0, 89.9], "PBEsol": [90.0, 90.0, 89.8], "LDA": [90.0, 90.0, 89.8]}, "volume_per_formula_unit_A3": {"r²SCAN+rVV10": 67.75, "PBEsol": 67.58, "LDA": 65.88}, "mean_polar_shift_of_Hf_along_a_b_c_A": {"r²SCAN+rVV10": [0.0, 0.0, 0.0], "PBEsol": [0.0, 0.0, 0.0], "LDA": [0.0, 0.0, 0.0]}, "mean_angle_at_the_anions_that_join_octahedra_deg": {"r²SCAN+rVV10": 157.5, "PBEsol": 156.5, "LDA": 155.6}, "as_a_film": {"normal_along_a_b_c": [0.58, 0.58, 0.58], "mean_stress_in_the_plane_GPa": {"r²SCAN+rVV10": 0.2, "PBEsol": 0.4, "LDA": 0.4}, "energy_over_the_stress-free_cell_meV_per_formula_unit": {"r²SCAN+rVV10": 0.1, "PBEsol": 0.3, "LDA": 0.4}}, "what_explains_them_in_r²SCAN+rVV10": {"by_element": {"Sr": {"mean_bond_A": 2.69, "shortest_bond_A": 2.52, "coordination": 8.2, "mean_PBEsol_born_charge_along_a_b_c_e": [2.53, 2.53, 2.47]}, "Hf": {"mean_bond_A": 2.078, "shortest_bond_A": 2.076, "coordination": 6.0, "largest_shift_A": 0.0, "mean_PBEsol_born_charge_along_a_b_c_e": [5.71, 5.71, 5.73]}, "O": {"largest_shift_A": 0.41, "mean_PBEsol_born_charge_along_a_b_c_e": [-2.75, -2.75, -2.73]}}, "framework's_bonds": {"ideal": 24, "lost": 0, "new": 0}, "valence_edge": {"over_the_mean_potential_at_the_oxygen_cores_eV": 121.5, "elements'_shares": {"O": 0.93}}, "conduction_edge": {"over_the_mean_potential_at_the_oxygen_cores_eV": 126.27, "elements'_shares": {"Hf": 0.83, "Sr": 0.11, "O": 0.06}}}, "changes": {"from": "perovskite SrHfO₃, stress-free", "1000 over the mean static permittivity": {"r²SCAN+rVV10": -0.3, "PBEsol": -0.3, "LDA": -0.5, "methods_agree_on_the_sign": "too close to tell"}, "the gap, in eV": {"r²SCAN+rVV10": -0.01, "PBEsol": -0.01, "LDA": -0.01, "HSE06": 0.0, "dielectric-dependent hybrid": -0.01, "methods_agree_on_the_sign": "too close to tell"}}, "r²SCAN+rVV10_structure": {"cell_A": [[4.085, 4.085, -0.012], [4.075, -4.075, 0.0], [-0.009, -0.009, -8.139]], "fractional_positions": {"Sr": "0.9740 0.0055 0.5000; 0.0260 0.9945 0.0000; 0.4740 0.4945 0.5000; 0.5260 0.5055 0.0000", "Hf": "0.0000 0.5000 0.7500; 0.0000 0.5000 0.2500; 0.5000 0.0000 0.7500; 0.5000 0.0000 0.2500", "O": "0.0149 0.5702 0.5000; 0.9851 0.4298 0.0000; 0.2176 0.2176 0.7131; 0.5149 0.9298 0.5000; 0.2176 0.2176 0.2868; 0.4851 0.0702 0.0000; 0.2824 0.7176 0.7869; 0.2824 0.7176 0.2132; 0.7176 0.2824 0.7131; 0.7824 0.7824 0.7869; 0.7176 0.2824 0.2868; 0.7824 0.7824 0.2132"}}, "run_times": ["a search with the learned potential PET-MAD, 2 runs (20 atoms): 53 to 61 s each on 16 vCPUs (AMD EPYC, Intel Xeon).", "PBEsol relaxation in VASP, 5 runs (20 atoms): 121 to 273 s each on 16 vCPUs (AMD EPYC, Intel Xeon).", "PBEsol forces on displaced atoms in VASP, 5 runs (20 atoms): 451 to 900 s each on 16 vCPUs (AMD EPYC, Intel Xeon).", "r²SCAN+rVV10 relaxation in VASP, 2 runs (20 atoms): 684 to 967 s each on 16 vCPUs (AMD EPYC).", "PBEsol permittivity and Born charges by perturbation theory in VASP, 3 runs (20 atoms): 519 to 586 s each on 16 vCPUs (AMD EPYC, Intel Xeon).", "r²SCAN+rVV10 forces on displaced atoms in VASP, 5 runs (20 atoms): 441 to 811 s each on 16 vCPUs (AMD EPYC, Intel Xeon).", "r²SCAN+rVV10 relaxation under constant forces in VASP (20 atoms): 696 s on 16 vCPUs (AMD EPYC).", "r²SCAN+rVV10 levels on a fine mesh in VASP (20 atoms): 444 s on 16 vCPUs (AMD EPYC).", "PBEsol relaxation under constant forces in VASP (20 atoms): 184 s on 16 vCPUs (AMD EPYC).", "PBEsol levels on a fine mesh in VASP, 3 runs (20 atoms): 185 to 229 s each on 16 vCPUs (AMD EPYC).", "LDA relaxation in VASP, 2 runs (20 atoms): 170 to 301 s each on 16 vCPUs (AMD EPYC).", "LDA forces on displaced atoms in VASP, 6 runs (20 atoms): 117 to 584 s each on 16 vCPUs (AMD EPYC).", "LDA permittivity and Born charges by perturbation theory in VASP (20 atoms): 544 s on 16 vCPUs (AMD EPYC).", "LDA relaxation under constant forces in VASP (20 atoms): 176 s on 16 vCPUs (AMD EPYC).", "LDA levels on a fine mesh in VASP (20 atoms): 245 s on 16 vCPUs (AMD EPYC).", "HSE06 single point in VASP, 2 runs (20 atoms): 585 to 683 s each on 32 vCPUs (AMD EPYC).", "dielectric-dependent hybrid single point in VASP (20 atoms): 952 s on 32 vCPUs (AMD EPYC)."]}